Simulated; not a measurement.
{"formula": "TcOCl2", "space_group": "C2/m", "property": "band gap", "method": {"name": "HSE06, without phonons or spin–orbit coupling", "program": "dft", "known_error": "In our one test on a magnet of a 4d or 5d metal HSE06's gap was about 2 eV wider than the measured one, and in 44 magnetic insulators of 3d metals it missed by 0.7 eV on average."}, "notes": ["Whether the gap is direct is judged in the zone of the magnetic cell, which is twice as large as the crystal's primitive cell and folds its bands.", "An atomic sphere holds only a third to three quarters of a 4d or 5d ion's spin.", "The remaining notes are on the crystal's structure and ground state.", "Without a U, r²SCAN+rVV10 can turn an insulating oxide or halide with moments into a metal.", "r²SCAN+rVV10 can give a metal moments that are too large, or that the real one lacks, and can choose the wrong order."], "caution": "Some of these results are doubtful; see the notes after them.", "values": {"band_gap_eV": 0.47, "gap_type": "indirect", "least_direct_gap_eV": 1.29, "sizes_of_the_largest_moments_within_atomic_spheres_μB": {"Tc": 1.23}}, "structure": {"cell": {"a": 12.46, "b": 3.688, "c": 6.714, "beta": 105.84}, "sites": [["Tc", "4i", 0.0004, 0, 0.2659], ["O", "4i", 0.4995, 0, 0.7342], ["Cl", "4i", 0.1372, 0, 0.0685], ["Cl", "4i", 0.1511, 0, 0.5777]], "relaxed_in": "r²SCAN+rVV10", "starting_structure": "a calculated one from the Open Quantum Materials Database"}, "ground_state": {"method": "r²SCAN+rVV10", "program": "dft", "energy_above_hull_meV_per_atom": 68, "band_gap_eV": 0.0, "magnetic_order": "antiferromagnetic"}, "notes_on_the_results": {"notes": ["HSE06's state is the lower of two that were found with the d or f orbitals filled differently, by 18 meV per atom."]}, "run_times": {"this_property": ["HSE06 single point with band energies, 3 runs (16 atoms, 60 k-points, spin-polarised): from 83 s (bands at 14 k-points) to 2.8 min (bands at 7 k-points) on 32 vCPUs (Intel Xeon), summing to 5.9 min.", "PBEsol+U single point, 4 runs (16 atoms, 12 k-points, spin-polarised): 11 to 14 s each on 4 vCPUs (Intel Xeon), summing to 51 s.", "PBEsol+U search for the lowest filling of the orbitals (16 atoms, 12 k-points, spin-polarised, light settings): 2.9 min on 4 vCPUs (Intel Xeon).", "Together these used 3.4 vCPU-hours."]}}